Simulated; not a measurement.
{"fragment": "SiH3SiH2SiH2", "formula": "Si3H7", "covered_by": "N(CH3)2*, 5 in the cell, or 3.7 a nm²", "face": "C54-TiSi₂(111)", "about": "Part of a network of reactions for the thermal atomic layer deposition of TiSi2 on itself. The slab was cut from the crystal at rev-vdW-DF2's lattice (a = 4.805, b = 8.267, c = 8.541 Å), and is 6.9 Å thick, with its lowest 42% of atoms held and Si outermost. In rev-vdW-DF2 it had the lowest surface energy of 26 endings of 9 low-index faces that aren't polar, each in its smallest cell, at chemical potentials midway between those of the film's equilibria with its two neighbouring solids. In rev-vdW-DF2's tests of this slab with Cl, CO and an adatom, a finer k-mesh than the energies' moved an energy of adsorption by up to 0.01 eV (1.1%), a wider cell (where the site was the same) by 0.006 eV (0.5%), and more held layers by 0.04 eV (3.5%), where the percentages are of those energies' mean size. The film is taken to be this form of the crystal, though it may grow in another, or be amorphous.", "method": "Plane-wave PAW DFT in our DFT code. rev-vdW-DF2 made the structures and vibrations, from starts that learned potentials proposed, and r²SCAN+rVV10, optB88-vdW and RPBE are single points on those structures. optB88-vdW is close kin to rev-vdW-DF2, so their agreement shows little. RPBE has no dispersion, so it binds large fragments too weakly, to the slab and to each other. A star marks what is adsorbed. Energies are electronic, with no zero-point energy unless they say so. PET-MAD ran with D3 dispersion. The slab is Ti24Si48, with its lowest 30 atoms held, in a cell of 1.36 nm² by 27.5 Å, with a dipole correction. Its k-mesh is 2×2 shifted for structures and 3×3 for energies, which are extrapolated from a Gaussian smearing of 0.2 eV. Each energy had a search for lower electronic states. rev-vdW-DF2's also tested for a magnet, and the other methods have spin only where it found one. In a bond or a structure the slab's atoms are marked (s) and the layer's (l), and z is from the slab's highest atom under the layer alone. Atoms count as bonded within 1.22 times the sum of their covalent radii plus 0.1 Å, and hollows of different stacking aren't told apart. Wavenumbers are with the slab held still, so by the reduced mass the stretch of a bond to one of its atoms is too low, by up to about half where that atom is much the lighter. The layer is held still too, so the stretch of a heavy atom's bond to one of its light atoms can be several times too low. The layer's copies are spectators, and whatever the equation names is added to them. Every structure has that same count, which stay whole on the slab but are arranged anew, and its energy is taken against the layer alone, as its own search arranged it, which needn't be the lowest way. What is added can squeeze the spectators into the rest of a small cell, which can cost more than on a wide face at this coverage. Only a metal atom that is added, bare or in a complex, may bond to spectators, and not if one of its ligands is their like. Any other bond to one counts as another species, and so as another step. Whether such a layer would form, or last at a process's temperature, isn't tested here.", "the_layer_alone_in_rev-vdW-DF2": {"copies_by_their_bonds": {"N to 1 Si and 1 Ti": 3, "N to 1 Si": 2}}, "known_errors": ["Against 9 binding energies of H, O and small molecules on Ru, Rh and Ir, derived from measurements, the mean absolute error was 0.33 eV (29% of the mean size) in rev-vdW-DF2, 0.49 (43%) in r²SCAN+rVV10, 0.33 (29%) in optB88-vdW and 0.29 (25%) in RPBE. In rev-vdW-DF2, all of them were too strong. RPBE's error is mostly that of NH₃ and two alkanes, which it binds too weakly or not at all. In rev-vdW-DF2, 7 differences between them of over 0.2 eV (0.61 on average) were 25% off, and 100% had the right sign. So rev-vdW-DF2 missed our pass mark (0.2 eV and 25%, with differences under 50% off and 85% right in sign). Trends between faces are barely tested. No measured case had a halogen, a precursor or a large ligand, or was on Mo or a compound.", "That check is of clean faces. Among spectators only two values were checked, water's binding among O on Ru and CO's barrier to burning among O on Rh (with 0.44 of a layer, against the measured 0.5), and the mean absolute error was 0.18 eV (20% of the mean size) in rev-vdW-DF2, 0.33 (37%) in r²SCAN+rVV10, 0.18 (21%) in optB88-vdW and 0.27 (30%) in RPBE. These are too few for a pass.", "A lower arrangement may exist. A fragment that is no step's reactant has seldom had such a start.", "Of 161 random states and tops on covered faces, a search twice as long from another seed found one lower by over 0.1 eV for 29 (18%), by 1.12 eV at most, and only a higher one for 25. It found one for 1 of the 2 that had none.", "In 14 random cases with no spin in the narrower cells, VASP's r²SCAN+rVV10 gave the saddles' heights over their two ends within 0.008 eV of this program's on average (1.0% of their mean size), and 0.04 eV at worst."], "search": "The learned potential PET-MAD relaxed 68 starts, and then 32 changes to the lowest. Some were set aside, as it broke up (10 starts); it bonded to a spectator (2 starts); one of the slab's atoms left its site (1 start); a spectator rose out of contact with the slab (1 start). Another learned potential relaxed the lowest again. DFT relaxed 5 of the proposed structures.", "reaction": "3 SiH4(g) → SiH3SiH2SiH2* + 2.5 H2(g)", "its_energy_eV": {"covered": {"rev-vdW-DF2": 0.03, "r²SCAN+rVV10": 0.07, "optB88-vdW": -0.05, "RPBE": 1.32, "range": "1.37 eV, 373% of their mean size (0.12 eV without RPBE)", "signs": "differ"}, "clean": {"rev-vdW-DF2": -0.8, "r²SCAN+rVV10": -0.8, "optB88-vdW": -0.6, "RPBE": 0.43}}, "rise_from_the_clean_face_eV": {"rev-vdW-DF2": 0.82, "r²SCAN+rVV10": 0.87, "optB88-vdW": 0.55, "RPBE": 0.89, "range": "0.34 eV, 43% of their mean size (0.32 eV without RPBE)", "signs": "agree"}, "in_rev-vdW-DF2": {"bonded": "Si to 1 Si and 1 Ti", "bonded_on_the_clean_face": "Si to 1 Si and 1 Ti; Si to 1 Ti; H to 1 Si and 1 Ti", "bonds_to_the_slab_Å": {"Si1–Ti(s)": [2.69], "Si1–Si(s)": [2.75]}, "own_bonds_Å": {"Si1–H2": 1.51, "Si1–H3": 1.52, "Si1–Si4": 2.38, "Si4–H5": 1.5, "Si4–H6": 1.51, "Si4–Si7": 2.35, "Si7–H8": 1.5, "Si7–H9": 1.5, "Si7–H10": 1.5}, "bader_charge_e": -0.38, "bader_charges_e": {"Si1": 1.15, "Si4": 1.19, "Si7": 1.84}, "work_function_eV": {"the_layer_alone": 3.29, "with_it": 3.89}, "wavenumbers_cm-1": "51 61 62 100 114 142 145 208 369 385 430 451 470 497 640 656 706 736 849 902 913 915 924 1980 2047 2077 2117 2125 2135 2142", "to_the_nearest_spectators_Å": ["H8–H(l) 2.22", "H5–H(l) 2.71", "Si1–H(l) 3.12"], "structure_Å": "Si1 0.00 0.00 1.31; H2 1.44 0.25 1.68; H3 -0.20 -1.44 1.77; Si4 -0.85 1.07 3.26; H5 -1.45 2.43 3.07; H6 0.29 1.28 4.22; Si7 -2.33 -0.39 4.34; H8 -3.25 -1.04 3.36; H9 -1.54 -1.48 4.99; H10 -3.19 0.24 5.40; Ti(s) -0.72 0.66 -1.19; Si(s) 1.27 -0.86 -0.97; H(l) -4.69 -2.08 2.03; H(l) -3.06 4.61 2.90; H(l) 2.12 -2.14 2.13"}, "doubts": ["Some of these results are doubtful; see the notes after them."], "notes_on_the_results": {"doubts": ["In rev-vdW-DF2 1 of 5 starts of SiH3SiH2SiH2* didn't stay as they were. The lowest of those became SiH3SiHSiH* + 2 H*, 0.15 eV below the given state, which may be short-lived."]}, "run_times": ["a search for a fragment's layers with the learned potential PET-MAD (180 atoms): 5,243 s on 16 vCPUs (AMD EPYC).", "anneals by molecular dynamics, and relaxations with a learned potential, and not DFT (117 atoms): 127 s on one shared H100.", "relaxations with a learned potential, and not DFT, 2 runs (117 to 127 atoms): 2 s each on one shared H100.", "rev-vdW-DF2 relaxation of a slab in our DFT code, 10 runs (117 to 127 atoms): 136 to 544 s each on 16 vCPUs (AMD EPYC, Intel Xeon).", "rev-vdW-DF2 single point on a slab in our DFT code, with a search for lower electronic states, 5 runs (117 to 127 atoms): 24 to 432 s each on 16 vCPUs (AMD EPYC, Intel Xeon).", "a search for a fragment's poses with the learned potential PET-MAD (82 atoms): 626 s on 16 vCPUs (AMD EPYC).", "a search for a fragment's poses among spectators with the learned potential PET-MAD (127 atoms): 824 s on 16 vCPUs (Intel Xeon).", "r²SCAN+rVV10 single point on a slab in our DFT code, with a search for lower electronic states, 2 runs (117 to 127 atoms): 247 to 289 s each on 16 vCPUs (Intel Xeon).", "optB88-vdW single point on a slab in our DFT code, with a search for lower electronic states, 2 runs (117 to 127 atoms): 52 to 151 s each on 16 vCPUs (AMD EPYC, Intel Xeon).", "RPBE single point on a slab in our DFT code, with a search for lower electronic states, 2 runs (117 to 127 atoms): 59 to 83 s each on 16 vCPUs (Intel Xeon).", "rev-vdW-DF2 force constants of an adsorbate by finite differences in our DFT code, 2 runs (127 atoms): 505 to 549 s each on 16 vCPUs (AMD EPYC)."]}